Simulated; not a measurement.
{"formula": "SrSn2S4", "space_group": "Pnma", "property": "effective masses", "method": {"name": "r²SCAN+rVV10 without spin–orbit coupling or phonons, as the bare bands' conductivity masses, averaged over each edge's carriers at 300 K", "program": "The DFT code and BoltzTraP2 26.3.1", "known_error": "In our tests against HSE06 with spin–orbit coupling, r²SCAN's mean masses were 8% off for the electrons of 12 semiconductors and 13% off for the holes of nine, which were mostly too light."}, "notes": ["A carrier's mass is the harmonic mean over directions.", "The distance to the next band is the least at one k-point, among the states within 0.1 eV of the edge.", "Coordinates of k are in the reciprocal axes of the conventional cell.", "The remaining notes are on the crystal's structure and ground state.", "The gap in r²SCAN+rVV10 is typically 20 to 30% too narrow, by our tests."], "structure": {"cell": {"a": 14.498, "b": 8.43, "c": 6.68}, "sites": [["Sr", "4c", 0.2281, 0.25, 0.4845], ["Sn", "4a", 0, 0, 0], ["Sn", "4c", 0.41, 0.25, 0.9112], ["S", "4c", 0.0621, 0.25, 0.7359], ["S", "4c", 0.4101, 0.25, 0.267], ["S", "8d", 0.1644, 0.5283, 0.2504]], "relaxed_in": "r²SCAN+rVV10", "starting_structure": "a calculated one from the Alexandria database"}, "values": {"electron_mass_mₑ": 0.8, "electron_masses_by_direction_mₑ": {"along c": 0.49, "along b": 0.79, "along a": 2.3}, "electron_density_of_states_mass_mₑ": 1.9, "effective_density_of_conduction_states_at_300_K_per_cm3": 6.4e+19, "conduction_bottom_at": "near k = (0.11, 0, 0.28)", "distance_to_the_next_conduction_band_eV": 0.0, "hole_mass_mₑ": 1.8, "hole_masses_by_direction_mₑ": {"along a": 1.2, "along b": 2.5, "along c": 2.7}, "hole_density_of_states_mass_mₑ": 2.8, "effective_density_of_valence_states_at_300_K_per_cm3": 1.2e+20, "valence_top_at": "Γ", "distance_to_the_next_valence_band_eV": 0.0}, "ground_state": {"method": "r²SCAN+rVV10", "program": "dft", "energy_above_hull_meV_per_atom": 83, "magnetic_order": "none"}, "run_times": {"this_property": ["r²SCAN+rVV10 single point with band energies, 6 runs (28 atoms, 12 k-points): from 19 s (bands at 24 k-points) to 98 s (bands at 320 k-points) on 16 vCPUs, summing to 5.5 min.", "r²SCAN+rVV10 single point with band energies (28 atoms, 12 k-points, bands at 1 k-point): 20 s on 4 vCPUs (AMD EPYC).", "BoltzTraP2, band interpolation and Boltzmann transport (28 atoms, 8 bands, 646 irreducible k-points): 13 s on 4 vCPUs (AMD EPYC).", "Together these used 91 vCPU-minutes."]}}